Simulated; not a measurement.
{"formula": "C4H6FO6Tb", "space_group": "C2/m", "property": "infrared spectrum", "method": {"name": "r²SCAN+rVV10, from the harmonic vibrations at Γ and the Born charges, with the response to a field in r²SCAN", "program": "our DFT code", "known_error": "In our tests of r²SCAN on 200 measured infrared and Raman lines of 41 crystals, half of the frequencies were within 1.6% and nine in ten within 7%, soft ones worst, but no intensity was compared with a measurement; none of those tests used our PAW files with 4f in the core."}, "notes": ["By symmetry, the optical modes are 28Ag + 26Bg, seen in Raman spectra alone; and 24Au + 27Bu, seen in infrared spectra alone.", "Only a few kinds of bond are examined in naming a mode's motion, so it may also stretch others.", "The lines are at their harmonic, transverse frequencies, and a negative one is imaginary. Stability away from Γ wasn't calculated. Intensities are areas, averaged over directions and for a mole of the formula as it's written. A relative one has the largest as 100, and is null where symmetry forbids the line. Brackets give the direction of the field that is absorbed. Only the main shares of the kinetic energy are given.", "Harmonic stretches of bonds to H lie several per cent above the real ones.", "The remaining notes are on the crystal's structure and ground state.", "Tb is calculated as trivalent, with its 4f electrons held in the core, so their moment and levels are left out. Its PAW file is pslibrary's, regenerated with an added f projector that was set by agreement with VASP.", "Tb's filled 4f level can really lie above the anions' bands, and narrow the gap greatly.", "The gap in r²SCAN+rVV10 is usually too narrow, unless a real 4f level lies inside it."], "caution": "Some of these results are doubtful; see the notes after them.", "values": {"infrared_active_lines": 51, "strongest_line_cm-1": null, "as_calculated_for_the_unstable_structure": {"strongest_line_cm-1": 1604, "its_intensity_km_per_mol": 1664, "total_intensity_km_per_mol": 8924, "highest_polar_longitudinal_frequency_cm-1": 3538, "lines": [{"frequency_cm-1": -110, "symmetry": "Au (∥ b)", "relative_intensity": 2, "raman_active": false, "kinetic_energy": "H 45%, O 38%"}, {"frequency_cm-1": -70, "symmetry": "Bg", "relative_intensity": null, "raman_active": true, "kinetic_energy": "H 40%, O 40%"}, {"frequency_cm-1": 47, "symmetry": "Bg", "relative_intensity": null, "raman_active": true, "kinetic_energy": "O 39%, Tb 37%"}, {"frequency_cm-1": 60, "symmetry": "Ag", "relative_intensity": null, "raman_active": true, "kinetic_energy": "Tb 58%, O 27%"}, {"frequency_cm-1": 90, "symmetry": "Bu (⊥ b)", "relative_intensity": 0, "raman_active": false, "kinetic_energy": "O 59%, C 25%"}, {"frequency_cm-1": 92, "symmetry": "Ag", "relative_intensity": null, "raman_active": true, "kinetic_energy": "O 69%, C 19%", "motion": "bends C₄H₄O₅ groups"}, {"frequency_cm-1": 106, "symmetry": "Bg", "relative_intensity": null, "raman_active": true, "kinetic_energy": "O 47%, Tb 34%"}, {"frequency_cm-1": 108, "symmetry": "Au (∥ b)", "relative_intensity": 0, "raman_active": false, "kinetic_energy": "O 53%, C 33%", "motion": "turns C₄H₄O₅ groups"}, {"frequency_cm-1": 117, "symmetry": "Bu (⊥ b)", "relative_intensity": 1, "raman_active": false, "kinetic_energy": "O 55%, Tb 15%"}, {"frequency_cm-1": 125, "symmetry": "Ag", "relative_intensity": null, "raman_active": true, "kinetic_energy": "O 52%, Tb 29%, C 18%"}, {"frequency_cm-1": 137, "symmetry": "Bg", "relative_intensity": null, "raman_active": true, "kinetic_energy": "O 54%, C 26%", "motion": "bends C₄H₄O₅ groups"}, {"frequency_cm-1": 138, "symmetry": "Au (∥ b)", "relative_intensity": 1, "raman_active": false, "kinetic_energy": "O 60%, C 18%", "motion": "bends C₄H₄O₅ groups"}, {"frequency_cm-1": 152, "symmetry": "Ag", "relative_intensity": null, "raman_active": true, "kinetic_energy": "O 53%, C 28%, H 16%"}, {"frequency_cm-1": 158, "symmetry": "Bu (⊥ b)", "relative_intensity": 2, "raman_active": false, "kinetic_energy": "O 50%, F 22%, Tb 18%"}, {"frequency_cm-1": 161, "symmetry": "Ag", "relative_intensity": null, "raman_active": true, "kinetic_energy": "O 46%, Tb 42%"}, {"frequency_cm-1": 163, "symmetry": "Au (∥ b)", "relative_intensity": 0, "raman_active": false, "kinetic_energy": "O 55%, C 25%, H 20%", "motion": "bends C₄H₄O₅ groups"}, {"frequency_cm-1": 167, "symmetry": "Bg", "relative_intensity": null, "raman_active": true, "kinetic_energy": "O 50%, C 26%", "motion": "bends C₄H₄O₅ groups"}, {"frequency_cm-1": 177, "symmetry": "Bg", "relative_intensity": null, "raman_active": true, "kinetic_energy": "F 59%, O 18%"}, {"frequency_cm-1": 177, "symmetry": "Bu (⊥ b)", "relative_intensity": 3, "raman_active": false, "kinetic_energy": "O 47%, C 23%, H 17%"}, {"frequency_cm-1": 194, "symmetry": "Bu (⊥ b)", "relative_intensity": 14, "raman_active": false, "kinetic_energy": "O 41%, Tb 29%, F 16%"}, {"frequency_cm-1": 198, "symmetry": "Ag", "relative_intensity": null, "raman_active": true, "kinetic_energy": "O 62%, Tb 21%"}, {"frequency_cm-1": 201, "symmetry": "Bg", "relative_intensity": null, "raman_active": true, "kinetic_energy": "O 36%, C 26%, H 20%"}, {"frequency_cm-1": 217, "symmetry": "Ag", "relative_intensity": null, "raman_active": true, "kinetic_energy": "O 62%, Tb 21%"}, {"frequency_cm-1": 219, "symmetry": "Au (∥ b)", "relative_intensity": 5, "raman_active": false, "kinetic_energy": "O 46%, H 24%, C 21%"}, {"frequency_cm-1": 222, "symmetry": "Bu (⊥ b)", "relative_intensity": 0, "raman_active": false, "kinetic_energy": "O 60%, F 16%"}, {"frequency_cm-1": 228, "symmetry": "Ag", "relative_intensity": null, "raman_active": true, "kinetic_energy": "O 76%"}, {"frequency_cm-1": 239, "symmetry": "Bu (⊥ b)", "relative_intensity": 1, "raman_active": false, "kinetic_energy": "O 69%, F 25%"}, {"frequency_cm-1": 245, "symmetry": "Au (∥ b)", "relative_intensity": 3, "raman_active": false, "kinetic_energy": "O 69%"}, {"frequency_cm-1": 265, "symmetry": "Bg", "relative_intensity": null, "raman_active": true, "kinetic_energy": "O 83%"}, {"frequency_cm-1": 277, "symmetry": "Bu (⊥ b)", "relative_intensity": 6, "raman_active": false, "kinetic_energy": "O 78%", "motion": "bends C₄H₄O₅ groups"}, {"frequency_cm-1": 277, "symmetry": "Bg", "relative_intensity": null, "raman_active": true, "kinetic_energy": "O 48%, C 22%, H 20%"}, {"frequency_cm-1": 282, "symmetry": "Ag", "relative_intensity": null, "raman_active": true, "kinetic_energy": "O 76%", "motion": "bends C₄H₄O₅ groups"}, {"frequency_cm-1": 296, "symmetry": "Au (∥ b)", "relative_intensity": 3, "raman_active": false, "kinetic_energy": "O 44%, F 32%"}, {"frequency_cm-1": 313, "symmetry": "Au (∥ b)", "relative_intensity": 7, "raman_active": false, "kinetic_energy": "F 49%, O 22%"}, {"frequency_cm-1": 327, "symmetry": "Bg", "relative_intensity": null, "raman_active": true, "kinetic_energy": "F 41%, O 34%, H 20%"}, {"frequency_cm-1": 336, "symmetry": "Bu (⊥ b)", "relative_intensity": 6, "raman_active": false, "kinetic_energy": "O 79%", "motion": "shifts H₂O groups"}, {"frequency_cm-1": 341, "symmetry": "Ag", "relative_intensity": null, "raman_active": true, "kinetic_energy": "O 79%", "motion": "shifts H₂O groups"}, {"frequency_cm-1": 348, "symmetry": "Au (∥ b)", "relative_intensity": 0, "raman_active": false, "kinetic_energy": "O 66%, H 26%"}, {"frequency_cm-1": 375, "symmetry": "Bg", "relative_intensity": null, "raman_active": true, "kinetic_energy": "F 54%, O 31%", "motion": "stretches Tb–F"}, {"frequency_cm-1": 385, "symmetry": "Bu (⊥ b)", "relative_intensity": 4, "raman_active": false, "kinetic_energy": "O 49%, F 34%"}, {"frequency_cm-1": 387, "symmetry": "Ag", "relative_intensity": null, "raman_active": true, "kinetic_energy": "F 90%", "motion": "stretches Tb–F"}, {"frequency_cm-1": 403, "symmetry": "Ag", "relative_intensity": null, "raman_active": true, "kinetic_energy": "O 66%, C 21%", "motion": "bends C₄H₄O₅ groups"}, {"frequency_cm-1": 419, "symmetry": "Bu (⊥ b)", "relative_intensity": 5, "raman_active": false, "kinetic_energy": "F 55%, O 26%", "motion": "stretches Tb–F"}, {"frequency_cm-1": 480, "symmetry": "Bu (⊥ b)", "relative_intensity": 0, "raman_active": false, "kinetic_energy": "O 71%", "motion": "bends C₄H₄O₅ groups"}, {"frequency_cm-1": 482, "symmetry": "Ag", "relative_intensity": null, "raman_active": true, "kinetic_energy": "O 70%", "motion": "bends C₄H₄O₅ groups"}, {"frequency_cm-1": 558, "symmetry": "Bg", "relative_intensity": null, "raman_active": true, "kinetic_energy": "C 45%, H 32%, O 23%", "motion": "bends C₄H₄O₅ groups"}, {"frequency_cm-1": 564, "symmetry": "Au (∥ b)", "relative_intensity": 3, "raman_active": false, "kinetic_energy": "C 40%, O 33%, H 27%", "motion": "bends C₄H₄O₅ groups"}, {"frequency_cm-1": 568, "symmetry": "Bg", "relative_intensity": null, "raman_active": true, "kinetic_energy": "O 61%, C 28%", "motion": "bends C₄H₄O₅ groups"}, {"frequency_cm-1": 569, "symmetry": "Au (∥ b)", "relative_intensity": 4, "raman_active": false, "kinetic_energy": "O 50%, C 32%, H 18%", "motion": "bends C₄H₄O₅ groups"}, {"frequency_cm-1": 581, "symmetry": "Bu (⊥ b)", "relative_intensity": 2, "raman_active": false, "kinetic_energy": "C 51%, H 25%, O 23%", "motion": "bends C₄H₄O₅ groups"}, {"frequency_cm-1": 587, "symmetry": "Ag", "relative_intensity": null, "raman_active": true, "kinetic_energy": "C 52%, H 24%, O 23%", "motion": "bends C₄H₄O₅ groups"}, {"frequency_cm-1": 695, "symmetry": "Bg", "relative_intensity": null, "raman_active": true, "kinetic_energy": "H 76%", "motion": "turns H₂O groups"}, {"frequency_cm-1": 722, "symmetry": "Au (∥ b)", "relative_intensity": 0, "raman_active": false, "kinetic_energy": "C 38%, O 37%, H 24%", "motion": "bends C₄H₄O₅ groups"}, {"frequency_cm-1": 729, "symmetry": "Bu (⊥ b)", "relative_intensity": 6, "raman_active": false, "kinetic_energy": "O 48%, C 40%", "motion": "bends C₄H₄O₅ groups"}, {"frequency_cm-1": 731, "symmetry": "Bg", "relative_intensity": null, "raman_active": true, "kinetic_energy": "C 37%, O 35%, H 27%", "motion": "bends C₄H₄O₅ groups"}, {"frequency_cm-1": 734, "symmetry": "Ag", "relative_intensity": null, "raman_active": true, "kinetic_energy": "O 49%, C 41%", "motion": "bends C₄H₄O₅ groups"}, {"frequency_cm-1": 753, "symmetry": "Au (∥ b)", "relative_intensity": 0, "raman_active": false, "kinetic_energy": "H 78%", "motion": "turns H₂O groups"}, {"frequency_cm-1": 794, "symmetry": "Bu (⊥ b)", "relative_intensity": 23, "raman_active": false, "kinetic_energy": "H 91%", "motion": "turns H₂O groups"}, {"frequency_cm-1": 865, "symmetry": "Ag", "relative_intensity": null, "raman_active": true, "kinetic_energy": "H 94%", "motion": "turns H₂O groups"}, {"frequency_cm-1": 945, "symmetry": "Au (∥ b)", "relative_intensity": 5, "raman_active": false, "kinetic_energy": "O 51%, C 41%", "motion": "stretches C–C"}, {"frequency_cm-1": 946, "symmetry": "Bg", "relative_intensity": null, "raman_active": true, "kinetic_energy": "O 51%, C 41%", "motion": "stretches C–C"}, {"frequency_cm-1": 966, "symmetry": "Bu (⊥ b)", "relative_intensity": 0, "raman_active": false, "kinetic_energy": "O 45%, C 41%", "motion": "stretches C–C"}, {"frequency_cm-1": 972, "symmetry": "Ag", "relative_intensity": null, "raman_active": true, "kinetic_energy": "O 47%, C 41%", "motion": "stretches C–C"}, {"frequency_cm-1": 1003, "symmetry": "Bu (⊥ b)", "relative_intensity": 7, "raman_active": false, "kinetic_energy": "C 58%, O 22%, H 20%"}, {"frequency_cm-1": 1003, "symmetry": "Ag", "relative_intensity": null, "raman_active": true, "kinetic_energy": "C 58%, O 22%, H 20%"}, {"frequency_cm-1": 1004, "symmetry": "Au (∥ b)", "relative_intensity": 0, "raman_active": false, "kinetic_energy": "C 56%, H 37%", "motion": "bends C₄H₄O₅ groups"}, {"frequency_cm-1": 1005, "symmetry": "Bg", "relative_intensity": null, "raman_active": true, "kinetic_energy": "C 55%, H 39%", "motion": "bends C₄H₄O₅ groups"}, {"frequency_cm-1": 1056, "symmetry": "Bu (⊥ b)", "relative_intensity": 2, "raman_active": false, "kinetic_energy": "C 55%, H 23%, O 22%", "motion": "bends C₄H₄O₅ groups"}, {"frequency_cm-1": 1058, "symmetry": "Ag", "relative_intensity": null, "raman_active": true, "kinetic_energy": "C 54%, H 24%, O 21%", "motion": "bends C₄H₄O₅ groups"}, {"frequency_cm-1": 1119, "symmetry": "Bg", "relative_intensity": null, "raman_active": true, "kinetic_energy": "O 51%, C 41%", "motion": "stretches C–O antisymmetrically"}, {"frequency_cm-1": 1124, "symmetry": "Au (∥ b)", "relative_intensity": 23, "raman_active": false, "kinetic_energy": "O 50%, C 42%", "motion": "stretches C–O antisymmetrically"}, {"frequency_cm-1": 1238, "symmetry": "Au (∥ b)", "relative_intensity": 0, "raman_active": false, "kinetic_energy": "H 91%", "motion": "bends C₄H₄O₅ groups"}, {"frequency_cm-1": 1242, "symmetry": "Bg", "relative_intensity": null, "raman_active": true, "kinetic_energy": "H 90%", "motion": "bends C₄H₄O₅ groups"}, {"frequency_cm-1": 1256, "symmetry": "Bu (⊥ b)", "relative_intensity": 2, "raman_active": false, "kinetic_energy": "H 88%", "motion": "bends C₄H₄O₅ groups"}, {"frequency_cm-1": 1261, "symmetry": "Ag", "relative_intensity": null, "raman_active": true, "kinetic_energy": "H 89%", "motion": "bends C₄H₄O₅ groups"}, {"frequency_cm-1": 1315, "symmetry": "Au (∥ b)", "relative_intensity": 12, "raman_active": false, "kinetic_energy": "H 73%, C 19%", "motion": "bends C₄H₄O₅ groups"}, {"frequency_cm-1": 1316, "symmetry": "Bg", "relative_intensity": null, "raman_active": true, "kinetic_energy": "H 74%, C 18%", "motion": "bends C₄H₄O₅ groups"}, {"frequency_cm-1": 1361, "symmetry": "Bu (⊥ b)", "relative_intensity": 0, "raman_active": false, "kinetic_energy": "H 63%, C 24%", "motion": "bends C₄H₄O₅ groups"}, {"frequency_cm-1": 1368, "symmetry": "Ag", "relative_intensity": null, "raman_active": true, "kinetic_energy": "H 62%, C 24%", "motion": "bends C₄H₄O₅ groups"}, {"frequency_cm-1": 1426, "symmetry": "Bg", "relative_intensity": null, "raman_active": true, "kinetic_energy": "H 62%, C 26%", "motion": "bends C₄H₄O₅ groups"}, {"frequency_cm-1": 1434, "symmetry": "Bu (⊥ b)", "relative_intensity": 17, "raman_active": false, "kinetic_energy": "H 58%, C 28%", "motion": "bends C₄H₄O₅ groups"}, {"frequency_cm-1": 1435, "symmetry": "Au (∥ b)", "relative_intensity": 4, "raman_active": false, "kinetic_energy": "H 78%, C 16%", "motion": "bends C₄H₄O₅ groups"}, {"frequency_cm-1": 1454, "symmetry": "Ag", "relative_intensity": null, "raman_active": true, "kinetic_energy": "H 55%, C 30%", "motion": "bends C₄H₄O₅ groups"}, {"frequency_cm-1": 1458, "symmetry": "Au (∥ b)", "relative_intensity": 13, "raman_active": false, "kinetic_energy": "C 51%, O 28%, H 20%", "motion": "stretches C–O symmetrically"}, {"frequency_cm-1": 1460, "symmetry": "Bg", "relative_intensity": null, "raman_active": true, "kinetic_energy": "C 42%, H 35%, O 23%", "motion": "stretches C–O symmetrically"}, {"frequency_cm-1": 1485, "symmetry": "Bu (⊥ b)", "relative_intensity": 4, "raman_active": false, "kinetic_energy": "H 42%, C 40%, O 18%"}, {"frequency_cm-1": 1486, "symmetry": "Ag", "relative_intensity": null, "raman_active": true, "kinetic_energy": "H 44%, C 38%, O 17%"}, {"frequency_cm-1": 1538, "symmetry": "Bu (⊥ b)", "relative_intensity": 21, "raman_active": false, "kinetic_energy": "H 44%, C 38%, O 18%"}, {"frequency_cm-1": 1547, "symmetry": "Ag", "relative_intensity": null, "raman_active": true, "kinetic_energy": "H 48%, C 35%, O 17%"}, {"frequency_cm-1": 1604, "symmetry": "Au (∥ b)", "relative_intensity": 100, "raman_active": false, "kinetic_energy": "C 71%, O 26%", "motion": "stretches C–O antisymmetrically"}, {"frequency_cm-1": 1617, "symmetry": "Bg", "relative_intensity": null, "raman_active": true, "kinetic_energy": "C 70%, O 27%", "motion": "stretches C–O antisymmetrically"}, {"frequency_cm-1": 1658, "symmetry": "Bu (⊥ b)", "relative_intensity": 80, "raman_active": false, "kinetic_energy": "H 49%, C 34%, O 17%"}, {"frequency_cm-1": 1658, "symmetry": "Ag", "relative_intensity": null, "raman_active": true, "kinetic_energy": "H 47%, C 35%, O 18%"}, {"frequency_cm-1": 3039, "symmetry": "Bg", "relative_intensity": null, "raman_active": true, "kinetic_energy": "H 95%", "motion": "stretches C–H symmetrically"}, {"frequency_cm-1": 3040, "symmetry": "Au (∥ b)", "relative_intensity": 3, "raman_active": false, "kinetic_energy": "H 95%", "motion": "stretches C–H symmetrically"}, {"frequency_cm-1": 3044, "symmetry": "Bu (⊥ b)", "relative_intensity": 0, "raman_active": false, "kinetic_energy": "H 95%", "motion": "stretches C–H symmetrically"}, {"frequency_cm-1": 3045, "symmetry": "Ag", "relative_intensity": null, "raman_active": true, "kinetic_energy": "H 95%", "motion": "stretches C–H symmetrically"}, {"frequency_cm-1": 3094, "symmetry": "Bu (⊥ b)", "relative_intensity": 1, "raman_active": false, "kinetic_energy": "H 91%", "motion": "stretches C–H antisymmetrically"}, {"frequency_cm-1": 3094, "symmetry": "Bg", "relative_intensity": null, "raman_active": true, "kinetic_energy": "H 90%", "motion": "stretches C–H antisymmetrically"}, {"frequency_cm-1": 3094, "symmetry": "Au (∥ b)", "relative_intensity": 0, "raman_active": false, "kinetic_energy": "H 90%", "motion": "stretches C–H antisymmetrically"}, {"frequency_cm-1": 3095, "symmetry": "Ag", "relative_intensity": null, "raman_active": true, "kinetic_energy": "H 91%", "motion": "stretches C–H antisymmetrically"}, {"frequency_cm-1": 3509, "symmetry": "Bg", "relative_intensity": null, "raman_active": true, "kinetic_energy": "H 93%", "motion": "stretches O–H antisymmetrically"}, {"frequency_cm-1": 3511, "symmetry": "Ag", "relative_intensity": null, "raman_active": true, "kinetic_energy": "H 96%", "motion": "stretches O–H symmetrically"}, {"frequency_cm-1": 3514, "symmetry": "Au (∥ b)", "relative_intensity": 73, "raman_active": false, "kinetic_energy": "H 93%", "motion": "stretches O–H antisymmetrically"}, {"frequency_cm-1": 3520, "symmetry": "Bu (⊥ b)", "relative_intensity": 65, "raman_active": false, "kinetic_energy": "H 96%", "motion": "stretches O–H symmetrically"}]}}, "structure": {"cell": {"a": 9.07, "b": 9.742, "c": 8.84, "beta": 119.51}, "sites": [["Tb", "4i", 0.1002, 0, 0.2368], ["H", "8j", 0.0497, 0.391, 0.2437], ["H", "8j", 0.1225, 0.3362, 0.958], ["H", "8j", 0.1693, 0.0778, 0.5856], ["C", "8j", 0.0874, 0.3755, 0.8287], ["C", "8j", 0.132, 0.2713, 0.7308], ["O", "4i", 0.2062, 0, 0.5423], ["O", "4i", 0.3255, 0, 0.16], ["O", "8j", 0.0793, 0.15, 0.7208], ["O", "8j", 0.2188, 0.3091, 0.6634], ["F", "4g", 0, 0.1319, 0]], "relaxed_in": "r²SCAN+rVV10", "starting_structure": "a measured one from the Crystallography Open Database"}, "ground_state": {"method": "r²SCAN+rVV10", "program": "our DFT code", "energy_above_hull_meV_per_atom": 132, "magnetic_order_without_4f_moments": "none"}, "notes_on_the_results": {"notes": ["No line or strength counts as a value, since the structure is unstable.", "The Born charges, as means over directions and each element's atoms, are 3.93 for Tb, 0.25 for H, 1.08 for C, −1.42 for O and −1.23 for F. A line's dipole needn't follow from the mean Born charges, since their principal values run from −0.04 to 1.08 for H, from −0.27 to 3.21 for C, from −3.06 to −0.46 for O and from −1.66 to −0.87 for F.", "An imaginary frequency means that in r²SCAN+rVV10 the crystal would distort along that vibration. Moving the atoms along the vibration at 110i cm⁻¹ would lower the space group to C2.", "The remaining notes are on the crystal's structure and ground state.", "Its volume ends 6% smaller than in the measured structure from which it began. The calculation leaves out thermal and zero-point expansion."]}, "run_times": {"this_property": ["Our DFT code, r²SCAN+rVV10 finite-difference Γ-point phonons with their ground state (36 atoms, 32 k-points): 42 min on 16 vCPUs (AMD EPYC).", "Our DFT code, r²SCAN DFPT permittivity and Born charges with their ground state (36 atoms, 32 k-points): 2.3 min on 16 vCPUs (AMD EPYC).", "Together these used 12 vCPU-hours."]}}